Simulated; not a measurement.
{"defect": "a dangling bond on Si, backed by two O and one Si", "passivant": "Cl", "place": "1.4 Å into the amorphous SiO₂ from interface 1, Si(110) under SiO₂", "stack": "SiO₂ on Si(110)", "series": ["one dangling bond's passivants (at H123, a dangling bond on Si, backed by two O and one Si) in a stack of SiO₂ on Si(110), by the passivant", "Cl on the dangling bonds in a stack of SiO₂ on Si(110)", "Cl, at the dangling bond that H123 leaves in a stack of SiO₂ on Si(110), and in stacks of the same bonding, by the channel's share of Ge"], "model": "The clean cell has 231 atoms and is 10.9 × 11.5 Å in the plane. It repeats 19 Å of Si and 12 Å of amorphous SiO₂, with no vacuum. In the plane the Si has r²SCAN's lattice constant (a = 5.444 Å). The film is one small, fully bonded network of about 2.3 g/cm³, which stands in for the glass. The channel's atoms with one, two and three bonds to O number 10, 1 and 0 at interface 1, and 10, 0 and 0 at interface 2. The cell is one of 48 networks that were annealed by switching bonds under a model of springs, with six H atoms on chosen sorts of site. The learned potential PET-MAD relaxed the lowest, and r²SCAN chose among eight for a low energy, a clean gap, a small field in the channel and a usual density. The cell was aged until 47 anneals and pushes with PET-MAD proposed nothing that r²SCAN put 0.01 eV lower. r²SCAN then relaxed its atoms and its period. A real interface has many local structures, and this is only one.", "method": "Plane-wave PAW DFT in our DFT code, with waves that fade out about a cutoff of 510 eV and end at 561, the one k-point (¼, ¼, ¼) and 0.01 eV of Gaussian smearing. The meta-GGA r²SCAN and the screened hybrid HSE06 each relaxed all the atoms, at a fixed lattice. The learned potential PET-MAD, which knows no charge, relaxed 12 starts of the bare defect and 40 with the passivant, and proposed their forms. Rough neutral single points, and then the relaxed states' orbitals, suggested which charges could be stable with the Fermi level between about -1.6 and 2.7 eV on HSE06's scale below. No charge past ±4 was tried, nor past ±2 in a cell that differs from the clean one only by an O atom or an added H. r²SCAN relaxed the likeliest forms, and any that were built by rule, with the charge +1, 0 or −1 when bare and 0 with the passivant. In each charge that the passivated one held, it also relaxed any new form among the lowest two that another learned potential found from those forms and 32 or more distortions. For the passivated defect that search had two rounds, whose starts and forms are counted together, repeats included. The second had more and other distortions, and handed up to twice as many forms to r²SCAN. HSE06 relaxed the lowest of them, and further starts. Each charge's lowest state was then solved again with a free spin and a search for lower electronic states. A charge counts only if it stays at the defect, and its periodic images are removed by this study's own solution of Komsa and Pasquarello's model for layered dielectrics. The single points are only of the charges that HSE06 holds. So small a cell can't show a shallow level. A layer's band edges are calculated apart, in the same functional on a k-mesh, and lined up by the potential at its inner atoms. They are the bulk material's, and lack a thin layer's confinement, though a monolayer's are those of the lone sheet. A crystal's have r²SCAN's shift from spin–orbit coupling, which nothing else has, and a glass's lie in the tails of its bands. No energy has vibrations or temperature.", "known_errors": "Against 10 measured activation energies of H₂'s reaction with dangling bonds and of the H's loss, with zero-point terms, HSE06 was 0.35 eV off on average (16% of their size). That missed our marks, but beat predicting no change between like cases. The others' mean misses were: HISS 0.36 eV (17%), r²SCAN 0.39 eV (18%). At the Si and Ge of a channel, its barriers counted from H₂ in the gas were on average 0.33 eV too low (21%), and its energies to free an H atom 0.48 eV too high (18%). Some of the measured barriers count from H₂ dissolved in the oxide, which could move that first error by 0.1 eV (6%) either way. Those are all in Si, SiGe, SiC or SiO₂, and no other material's, passivant's or step's energy was checked. r²SCAN's anharmonic X–H stretches were on average 2.6% from 12 measured ones, some of them on free surfaces. That failed our check, as it did no better between like cases than predicting no change. Against 10 measured levels of dangling bonds at Si and SiC under SiO₂, HSE06 was 0.58 eV off on average (28% of the gap). That failed our check, as it did no better between like cases than predicting no change. On Si its +1/0 levels were on average 0.31 eV too low (28%), and its 0/−1 levels 0.13 eV too high (12%). On SiC those of a C adatom over a second-layer C, which may not be the measured centre, were 2.01 eV too high (62%). Against 46 measured levels of main-group defects in bulk crystals, placed in the middle of such stacks' channels, HSE06 gave a value for 43, and was 0.13 eV off on average (7% of the gap). That missed our marks, but beat predicting no change between like cases. Against 24 measured levels of transition metals placed likewise, HSE06 was 0.18 eV off on average (13% of the gap). That passed our check. Against 9 measured levels in insulators, which are less surely assigned, HSE06 gave a value for 7, and was 0.54 eV off on average (8% of the insulator's calculated gap), mostly too low. That missed our marks, but beat predicting no change between like cases. Against 36 measured valence offsets at insulators, HSE06 was 0.73 eV off on average (36% of their size), mostly too low. That missed our marks, but beat predicting no change between like cases. HSE06's isotropic hyperfine couplings were a median of 22% from 9 measured ones. That missed our marks, but beat predicting no change between like cases. This stack's HSE06 barrier for holes from Si into amorphous SiO₂, as a mean over its interfaces, is 0.91 eV (20%) under the median of 4 laboratories' measurements. This stack's HSE06 barrier for electrons from the valence edge of Si into amorphous SiO₂, as a mean over its interfaces, is 0.33 eV (8%) under the median of 2 laboratories' measurements. A 4×4 k-mesh moved r²SCAN's formation energies of seven defects by up to 0.03 eV (about 1%) in a stack on Si that is 12 Å wide, and a Si vacancy's by 0.18 eV (about 5%) in one of 11 Å. The search for forms had one round unless the method says two, and it can miss a lower one, above all in a glass. After one round, a harder search put some charge over 0.1 eV lower in r²SCAN in 18 of 70 random defects, by 0.55 eV on average (19% of those formation energies) and up to 1.3. After two, a third round did so in 8 of 50 others, by 0.47 eV on average (23% of those formation energies) and up to 1.0. A state with fewer than two unpaired electrons had our DFT code's light search for lower electronic states, and its standard one lowered none of 180 such states. In 139 defects, VASP's r²SCAN levels on the same structures differed by 0.02 eV on average (0.8% of the first layer's HSE06 gap). In 73 cases drawn at random, a wider search from another seed found a passivated form over 0.1 eV lower in r²SCAN for 21, by up to 3.44 eV (74% of its binding energy). In 69 cases, VASP's r²SCAN binding energy on the same structures differed by 0.03 eV on average (0.5%).", "notes": ["The stack was built round an H atom at this site, so a larger passivant may have less room than one that was there as the insulator grew.", "In each charge the search preferred forms in which the passivant stays as a cap on that atom. One with other bonds can be lower.", "Bare: The defect may have further levels in its own layer's wider gap, since a charge whose orbital lies in the bands of Si can't be kept on it here.", "Bare: At a level outside the gap of Si, one of the two charges would in time give its carrier to those bands. It stays at the defect here, since this thin cell's gap is wider or its own atoms hold it.", "With the passivant: No other charge was run, as no form had an orbital at the defect that could take one in that range. This cell can't show a shallow level.", "With the passivant: The defect may have further levels in its own layer's wider gap, since a charge whose orbital lies in the bands of Si can't be kept on it here."], "conventions": "Edges, levels and orbitals count from each functional's own valence edge of Si, where that layer comes nearest to the bare defect. A built-in field makes that edge vary with depth, which moves any energy that changes the charge. A binding energy is what it takes to remove the passivant, and a reaction energy is negative where passivation gives energy off. An energy at an edge or at mid-gap has the Fermi level there in Si, and each defect in its lowest held charge. Atoms keep their numbers in the clean stack, added ones follow those, and z runs across the layers. Each near atom is at its periodic image nearest the defect, so a bond may cross the cell's edge. An IAO charge is an atom's charge in our DFT code's intrinsic atomic orbitals.", "band_edges_eV": {"HSE06": {"Si": {"valence": 0.0, "conduction": 1.13}, "amorphous SiO₂": {"valence": -3.53, "conduction": 3.94}}, "HISS": {"Si": {"valence": 0.0, "conduction": 1.41}, "amorphous SiO₂": {"valence": -4.02, "conduction": 4.53}}, "TASK": {"Si": {"valence": 0.0, "conduction": 1.0}, "amorphous SiO₂": {"valence": -3.3, "conduction": 5.2}}, "r²SCAN": {"Si": {"valence": 0.0, "conduction": 0.76}, "amorphous SiO₂": {"valence": -2.95, "conduction": 3.41}}, "G₀W₀ from HSE06, in the bulk crystal, on HSE06's scale, with no like correction to the defect's levels": {"known_error": "G₀W₀'s edges aren't shown to be better than the hybrids'. It has no vertex terms or vibrations, its gap of Si is 1.41 eV, or 26% over the 1.12 measured at room temperature, and a start from r²SCAN made seven crystals' gaps 6 to 15% narrower.", "Si": {"valence": -0.55, "conduction": 0.86}}}, "binding_energy_eV": {"against a free Cl atom": {"with both in charge 0": {"HSE06": 4.05, "HISS": 4.13, "r²SCAN": 4.21}, "at the valence edge": {"HSE06": 3.43, "HISS": 3.36, "r²SCAN": 3.92}, "at mid-gap": {"HSE06": 3.99, "HISS": 4.07, "r²SCAN": 4.21}, "at the conduction edge": {"HSE06": 4.05, "HISS": 4.13, "r²SCAN": 4.21}}}, "reaction_energy_at_mid-gap_eV": {"exchanging atoms with Cl₂ molecules": {"HSE06": -2.69, "HISS": -2.86, "r²SCAN": -2.91}, "from HCl, giving off 1/2 H₂": {"HSE06": -1.71, "HISS": -1.84, "r²SCAN": -1.95}}, "effect on the gap of Si": {"bare, it has a deep level in the gap; with the passivant, it is neutral across the gap": ["HSE06", "HISS", "r²SCAN"]}, "lowest_held_charges_as_the_Fermi_level_rises_through_that_gap": {"bare": {"HSE06": ["+1", "0"], "HISS": ["+1", "0"], "TASK": ["+1", "0"], "r²SCAN": ["+1", "0"]}, "passivated": {"HSE06": ["0"], "HISS": ["0"], "r²SCAN": ["0"]}}, "charge_transition_levels_eV": {"bare": {"+1/0": {"HSE06": 0.62, "HISS": 0.77, "TASK": 0.24, "r²SCAN": 0.29}, "0/−1": {"HSE06": 1.54, "HISS": 1.91, "TASK": 1.44, "r²SCAN": 1.25}}, "passivated": "No deep level was found."}, "agreement_of_the_functionals": {"spread_of_the_binding_energy_at_mid-gap": "0.22 eV, or 6% of HSE06's binding energy", "all_give_the_reaction_with_the_elements_one_sign": true, "all_give_one_effect_on_the_gap": true}, "bare_at_mid-gap_in_HSE06": [{"charge": "+1", "net_spin_moment_mu_B": 0, "atoms": [{"atom": "Si122", "bonds_angstrom": {"O228": 1.576, "O189": 1.584, "Si113": 2.294}, "bond_angles_degrees": [116.7, 119.7, 123.3], "iao_charge": 1.4, "iao_charge_in_the_clean_stack": 1.2}], "largest_move_of_a_host_atom_angstrom": {"within 5 Å": 0.57, "beyond": 0.2}, "localised_orbitals": [{"eV": 1.14, "spin": "both", "filling": 0.0, "share_on_the_near_atoms": 0.68, "largest_shares": {"Si122": 0.33, "Si113": 0.08, "Si105": 0.06}}], "included_correction_for_periodic_images_eV": 0.07}], "passivated_in_HSE06": [{"charge": "0", "net_spin_moment_mu_B": 0, "atoms": [{"atom": "Cl232", "bonds_angstrom": {"Si122": 2.032}, "iao_charge": -0.28}, {"atom": "Si122", "bonds_angstrom": {"O228": 1.604, "O189": 1.615, "Cl232": 2.032, "Si113": 2.32}, "bond_angles_degrees": [102.4, 104.7, 108.1, 112.3, 113.3, 114.9], "iao_charge": 1.3, "iao_charge_in_the_clean_stack": 1.2}], "new_bonds_angstrom": {"Si122–Cl232": 2.03}, "largest_move_of_a_host_atom_angstrom": {"within 5 Å": 0.66, "beyond": 0.16}, "included_correction_for_periodic_images_eV": 0.0, "near_atoms_angstrom": {"Si122": [0.8, -0.29, -0.56], "Cl232": [-0.8, 0.29, 0.56], "O228": [1.87, 0.87, -0.27], "O189": [1.29, -1.73, -0.02], "Si113": [0.01, -0.28, -2.74], "Si154": [2.18, 2.44, -0.45], "O193": [-2.24, 1.93, -1.52], "O202": [-1.55, -2.15, 2.14], "Si118": [-1.25, 1.73, -2.81], "O197": [1.12, 3.27, -1.36], "Si157": [2.17, -2.98, -0.55], "O163": [-2.34, 0.55, 2.86], "Si130": [-2.63, -1.03, 2.62], "Si117": [-1.13, -2.33, -2.92], "H129": [0.54, 0.93, 3.86], "O175": [-3.74, -1.04, 1.41], "Si155": [-3.28, 2.62, -0.51], "O207": [-4.01, 1.44, 0.33], "O226": [3.38, -2.38, -1.41]}}], "run_times": ["r²SCAN relaxation in our DFT code, 12 runs (230 to 231 atoms): 48 to 142 s each on 16 vCPUs (AMD EPYC, Intel Xeon 6975P-C).", "search of the defect's forms with the learned potential PET-MAD, 3 runs (230 to 231 atoms): 171 to 397 s each on 16 vCPUs (AMD EPYC, Intel Xeon).", "r²SCAN single point with a search for lower states in our DFT code, 5 runs (230 to 231 atoms): 84 to 326 s each on 16 vCPUs (AMD EPYC, Intel Xeon).", "r²SCAN rough single points on the proposed forms in our DFT code, 3 runs (230 to 231 atoms): 53 to 84 s each on 16 vCPUs (AMD EPYC, Intel Xeon).", "HSE06 relaxation in our DFT code, 5 runs (230 to 231 atoms): 184 to 386 s each on 16 vCPUs (AMD EPYC).", "HSE06 single point with a search for lower states in our DFT code (231 atoms): 36 s on one H100.", "HSE06 relaxation in our DFT code (230 atoms): 28 s on one H200.", "HSE06 single point with a search for lower states in our DFT code, 3 runs (230 atoms): 28 to 47 s each on one H200.", "HISS single point with a search for lower states in our DFT code, 3 runs (230 atoms): 53 to 62 s each on one H200.", "HISS single point with a search for lower states in our DFT code (231 atoms): 59 s on one H100.", "TASK single point with a search for lower states in our DFT code, 4 runs (230 to 231 atoms): 85 to 161 s each on 16 vCPUs (AMD EPYC).", "relaxations with a learned potential, and not DFT, 2 runs (231 atoms): 8 to 13 s each on one shared H100.", "HSE06 single point with a search for lower states in our DFT code (231 atoms): 1,492 s on 32 vCPUs (Intel Xeon).", "HISS single point with a search for lower states in our DFT code (231 atoms): 2,131 s on 32 vCPUs (Intel Xeon)."]}